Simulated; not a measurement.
{"film": "amorphous InGaZnO₄ of low density (5.53 g/cm³)", "defect": "one N in place of an O", "series": "N atoms in place of O in amorphous InGaZnO₄ of low density (5.53 g/cm³), from site to site", "method": "Plane-wave PAW DFT in our DFT code, at the one k-point (¼, ¼, ¼) and at the film's own fixed lattice. r²SCAN found the structures, with the middle of a smooth cutoff at 330 eV in the searches and then at 540 eV. HSE06, DD-PBE0 and HISS are single points at those structures, at 510 eV. DD-PBE0 has 1/ε∞ = 0.292 of exact exchange, by the film's calculated ε∞, and HISS is a double range-separated hybrid. An even number of electrons was relaxed without spin, and then tested for a lower magnetic state in r²SCAN, but not in the hybrids. \"HSE06, relaxed\" is no single point, but has each structure converged again in HSE06. At each charge DFT relaxed starting structures about the site. Where a first round of those gave a form of the wanted sort, with an even number of electrons, a learned potential proposed more. The lowest form of that sort was taken, which needn't be the lowest in the cell. Where hops were searched, it then settled, step by step, into any lower minimum that it reaches with its charge kept, either over less than 0.2 eV or, if that minimum is no hop away, by a way no higher than its lowest hop. The film wasn't annealed about it. At −1 it's the ion N³⁻ at the chosen O's site, or within 2.5 Å of it. At 0 that N has one hole, and at +1 it's bonded to a neighbouring O, wherever the two then lie. A lone N with two holes, or one that is bonded to several O, wasn't searched. A single hole counts as trapped if two atoms have at least 0.45 of its spin in r²SCAN, by Hirshfeld's moments. r²SCAN tends to spread a hole, and to distort the film too little about it. It may find none where a hybrid would, and the hybrids' single points may bind one too weakly. That, or a missed form, would make the correlation energy U too low. A formation energy has the Fermi level at the same method's conduction edge, counts N from ½N₂ and O from ½O₂ at rest, and has Kumagai and Oba's correction for a charge's images. A level (q/q′) is the Fermi level at which those charges' lowest forms tie. Unless they say otherwise, levels are counted from the same method's conduction edge in the perfect cell, with its atoms at rest, so a positive one is in the band. The valence edge is that cell's highest filled level, and a level under it means that the holes would rather be in the band. Two charges' forms may lie at different places, and what is calculated from both then includes the energy of that move. The edges are from a 2×2×2 mesh through Γ. Electrons that spread over more than a quarter of the atoms are the band's, and give no value. Atoms' charges and spins, lengths and harmonic wavenumbers are r²SCAN's, the last with all but the defect's own atoms held. A free energy adds the ideal gases, those atoms' modes and an O₂'s spin states, less the chosen O's three modes for each O of the film that those atoms include or replace, and no other change in the film's vibrations or edges. To see whether the glass itself had relaxed, each of r²SCAN's forms was undone and relaxed, which can miss a gain. A form one hop away wasn't, and may include one. It's the end of a hop that was recorded, and others may end lower. In, Ga and Zn count as bonded to O, F or N within 2.65, 2.35 and 2.5 Å, and to Cl within 0.35 more. Two anions are bonded within 2.1 Å, or 2.3 with Cl. A metal's count of O leaves out an added O₂. Its bond to O is broken or made if it passes that length by 0.15 Å on both sides. Coordinates are in Å from the middle of the defect's anions, or from the O that has most of a lone hole, as are a form's distances to the chosen site and to other forms. The film's change leaves out any atom that is added or taken out, with its bonds.", "film's_making": "The film is modelled by 8 cubic, periodic and stoichiometric cells of 168 atoms, with no surface and no hydrogen of their own. A learned potential cooled each from a melt, at 10 K/ps from 1,900 to 700 K, in a swollen box that it then released, which left it less dense, with wider voids. r²SCAN relaxed the cells to zero pressure, though a cube keeps a shear stress of about 1 GPa, and aged them: it put a vacancy (neutral, and +2) or a proton at each O, or a hydride beside each metal atom, relaxed, undid that and relaxed again, and kept any form that was over 0.04 eV lower with no O–O or metal–metal bond. A wider search can still find lower ones. A sputtered or ALD film isn't made so, and its structure may differ.", "known_errors": "At 30 sites of ten such defects in three compositions, r²SCAN's search was repeated with up to twice the starts and other random shakes. Of their 55 forms, 51 kept their energy within 0.05 eV. The other four differed by 0.3 to 0.5 eV (20 to 35% of r²SCAN's mean gap), two each way, so a search can miss a lower form. In cells four times as large, relaxed again in r²SCAN at the lower cutoff and with no new search, 55 formation energies moved by 0.13 eV, and 39 levels by 0.12 (root mean squares; both about 9% of that gap). Those of charged added O, of two holes and of two trapped electrons moved by up to 0.5. At the same structures, 16 r²SCAN levels differed in VASP by 0.04 eV, and 47 formation energies by 0.08 (root mean squares; 3 and 6% of that gap). From each method's conduction edge, 27 two-electron levels of added O, and of N, F or Cl in an O's place, lay on average 0.60 eV higher in r²SCAN than in the RPA with G₀W₀'s edge, and 0.42 higher in HSE06 (20 and 14% of G₀W₀'s gap). DD-PBE0's and HISS's differed from the RPA's by 2 and 4% of it (root mean squares).", "lab_check": "No energy or level of this defect in an amorphous film was compared with a measurement, so those and their trends with composition are unchecked. In crystals, the enthalpies of making Zn₃N₂, GaN and InN from their metals' oxides and N₂, with O₂ given off, were compared with measured ones, at 298 K and with r²SCAN's harmonic modes. HSE06's were 8% too low (0.39 eV for each N; a root mean square), which misses our bar of 0.2 eV, DD-PBE0's 8%, r²SCAN's 6% and HISS's 3%. HSE06's changes between metals were off by 22% of the measured changes, within our bar of 50%. In crystalline ZnO, the (0/−1) level's depth under the conduction edge was compared with a measured optical threshold. HSE06's was 45% too shallow (0.95 eV), which misses our bar of 0.3 eV, r²SCAN's 72%, DD-PBE0's 30% and HISS's 27%, though a threshold can overstate a level's depth. There HSE06 puts most of the neutral form's hole on N, as is observed. The level's change between oxides is unchecked. HSE06's gap of amorphous InGaZnO₄ is 21% under measured ones, and DD-PBE0's and HISS's are 8 to 9% over.", "cell": {"atoms": "In24 Ga24 Zn24 O96", "side_Å": 13.19, "film's_density_g/cm³": 5.53}, "site": "cell 8, site 127 (In4), an O that was chosen at random, apart from its cell's others", "that_O_in_the_perfect_film": {"its_metals_(and_how_many_O_each_has)": "In at 2.13 Å (5 O), In at 2.16 Å (5 O), In at 2.22 Å (5 O), In at 2.34 Å (6 O)", "Bader_charge_e": -1.29, "electron's_potential_energy_over_the_mean_at_O_eV": -0.01, "atoms_within_3.5_Å_of_it_xyz": "O 0.00 0.00 0.00; In 1.41 1.08 1.17; In 1.59 -0.99 -1.07; In -1.61 0.44 -1.46; In -1.56 -0.55 1.66; O 0.04 1.24 -2.49; O 0.11 0.64 2.78; O -2.77 -0.72 -0.10; O 2.89 -0.36 0.60; O 1.82 2.46 -0.48; O -0.55 -2.38 1.91; O -2.16 1.48 1.86; O 0.52 -2.05 -2.44; Ga 0.61 2.89 -1.86"}, "cell's_gap_eV": {"r²SCAN": 1.25, "HSE06": 2.37, "DD-PBE0": 3.49, "HISS": 3.29, "HSE06, relaxed": 2.42}, "calculated_static_permittivity_in_the_correction": 11.0, "charges": [{"charge": "+1", "starting_structures": "33", "it_is": "N bonded to an O", "bonds": ["O–N at 1.497 Å"], "its_anions": [{"atom": "O", "its_metals_(and_how_many_O_each_has)": "In at 2.20 Å (5 O), In at 2.32 Å (6 O)", "Bader_charge_e": -0.88}, {"atom": "N", "its_metals_(and_how_many_O_each_has)": "In at 2.16 Å (4 O), In at 2.17 Å (4 O), In at 2.25 Å (4 O)", "Bader_charge_e": -0.85}], "from_the_chosen_site_Å": 1.01, "film's_change": {"furthest_move": "Zn by 1.67 Å", "move_over_0.5_Å": "3 Zn, 3 O and 1 In", "bonds_broken": "3 In–O and 3 Zn–O", "bonds_made": "1 In–O and 2 Zn–O"}, "atoms_within_3.5_Å_xyz": "O -0.15 -0.52 0.52; N 0.15 0.52 -0.52; In 1.55 1.81 0.52; In 1.69 -0.22 -1.83; In -2.19 -0.11 1.20; In -1.52 1.06 -1.93; In 1.34 -2.17 1.17; O -2.93 -0.09 -0.75; O 1.90 -2.22 -0.95; O 0.56 1.90 2.36; O 3.08 0.36 -0.06; O -2.10 2.03 1.34; O -1.50 -2.69 -1.39; O 2.29 -0.70 2.41; O -2.01 -2.27 1.61", "its_own_atoms'_wavenumbers_cm⁻¹": [786, 599, 520, 427, 301, 234], "highest_filled_Kohn–Sham_level,_where_it's_over_the_valence_edge_and_lies_at_the_defect,_from_the_conduction_edge_eV": {"HSE06": -2.15, "DD-PBE0": -3.23, "HISS": -3.01, "HSE06, relaxed": -2.1}, "formation_energy_eV": {"r²SCAN": 5.47, "HSE06": 5.63, "DD-PBE0": 6.19, "HISS": 6.37, "HSE06, relaxed": 5.66}, "of_which_the_images'_correction_in_r²SCAN_eV": 0.08, "to_add_for_a_free_energy_eV": {"against": "1 bar of N₂ and 0.2 bar of O₂"}}, {"charge": "0", "starting_structures": "7, of which 1 shared their charge with a band, or had no bond to hold it", "its_anions": [{"atom": "N", "its_metals_(and_how_many_O_each_has)": "In at 2.15 Å (4 O), In at 2.16 Å (4 O), In at 2.21 Å (4 O), In at 2.62 Å (5 O)", "Bader_charge_e": -1.15, "spin": 0.75}], "atoms_with_at_least_0.1_of_the_hole's_spin": [{"atom": "N", "its_metals_(and_how_many_O_each_has)": "In at 2.15 Å (4 O), In at 2.16 Å (4 O), In at 2.21 Å (4 O), In at 2.62 Å (5 O)", "Bader_charge_e": -1.15, "spin": 0.75, "is_the_defect's_own_atom": true}], "from_the_chosen_site_Å": 0.16, "film's_change": {"furthest_move": "O by 0.15 Å"}, "atoms_within_3.5_Å_xyz": "N 0.00 0.00 0.00; In 1.39 0.98 1.31; In 1.58 -1.09 -0.99; In -1.73 0.39 -1.32; In -1.73 -0.58 1.88; O -0.07 1.23 -2.35; O 0.02 0.58 2.91; O -2.88 -0.76 0.09; O 1.77 2.41 -0.35; O 2.91 -0.46 0.74; O -0.60 -2.36 2.03; O 0.55 -2.18 -2.39; Ga 0.55 2.86 -1.70; O -2.32 1.43 2.09", "formation_energy_eV": {"r²SCAN": 4.7, "HSE06": 4.75, "DD-PBE0": 4.76, "HISS": 4.85, "HSE06, relaxed": 4.74}}, {"charge": "−1", "starting_structures": "22", "it_is": "a nitride ion", "its_anions": [{"atom": "N", "its_metals_(and_how_many_O_each_has)": "In at 2.10 Å (4 O), In at 2.13 Å (4 O), In at 2.15 Å (4 O), In at 2.22 Å (5 O)", "Bader_charge_e": -1.52}], "from_the_chosen_site_Å": 0.06, "film's_change": {"furthest_move": "O by 0.17 Å"}, "atoms_within_3.5_Å_xyz": "N 0.00 0.00 0.00; In 1.41 1.09 1.12; In 1.58 -0.98 -1.05; In -1.53 0.44 -1.45; In -1.46 -0.58 1.57; O 0.03 1.29 -2.60; O 0.15 0.66 2.83; O -2.81 -0.81 -0.15; O 3.00 -0.35 0.62; O -0.51 -2.46 1.91; O 1.89 2.49 -0.54; O -2.22 1.38 1.94; O 0.67 -2.11 -2.53", "its_own_atoms'_wavenumbers_cm⁻¹": [636, 564, 402], "highest_filled_Kohn–Sham_level,_where_it's_over_the_valence_edge_and_lies_at_the_defect,_from_the_conduction_edge_eV": {"r²SCAN": -0.92, "HSE06": -1.85, "DD-PBE0": -2.9, "HISS": -2.61, "HSE06, relaxed": -1.9}, "formation_energy_eV": {"r²SCAN": 4.03, "HSE06": 3.76, "DD-PBE0": 3.34, "HISS": 3.62, "HSE06, relaxed": 3.72}, "of_which_the_images'_correction_in_r²SCAN_eV": 0.14, "to_add_for_a_free_energy_eV": {"against": "1 bar of N₂ and 0.2 bar of O₂", "100 °C": -0.05}}], "between_the_charges'_forms_in_r²SCAN_Å": {"+1 and 0": 1.1, "+1 and −1": 1.0, "0 and −1": 0.2}, "levels_from_the_conduction_edge_eV": {"(+1/−1)": {"r²SCAN": -0.72, "HSE06": -0.94, "DD-PBE0": -1.43, "HISS": -1.37, "HSE06, relaxed": -0.97}, "(+1/0)": {"r²SCAN": -0.77, "HSE06": -0.89, "DD-PBE0": -1.43, "HISS": -1.52, "HSE06, relaxed": -0.92}, "(0/−1)": {"r²SCAN": -0.67, "HSE06": -0.98, "DD-PBE0": -1.42, "HISS": -1.23, "HSE06, relaxed": -1.02}}, "those_levels_over_the_valence_edge_eV": {"(+1/−1)": {"r²SCAN": 0.53, "HSE06": 1.44, "DD-PBE0": 2.06, "HISS": 1.92, "HSE06, relaxed": 1.45}, "(+1/0)": {"r²SCAN": 0.48, "HSE06": 1.48, "DD-PBE0": 2.06, "HISS": 1.77, "HSE06, relaxed": 1.49}, "(0/−1)": {"r²SCAN": 0.58, "HSE06": 1.39, "DD-PBE0": 2.07, "HISS": 2.07, "HSE06, relaxed": 1.4}}, "correlation_energy_U,_the_second_electron's_level_less_the_first's_eV": {"r²SCAN": 0.1, "HSE06": -0.1, "DD-PBE0": 0.01, "HISS": 0.29, "HSE06, relaxed": -0.09}, "stablest_of_these_charges_at_the_conduction_edge,_before_any_hop": {"r²SCAN": "−1", "HSE06": "−1", "DD-PBE0": "−1", "HISS": "−1", "HSE06, relaxed": "−1"}, "those_methods_agree_on_it": true, "formation_energy_of_this_site's_bare_vacancy,_before_any_settling_elsewhere,_by_charge_eV": {"+2": {"r²SCAN": 4.44, "HSE06": 4.62, "DD-PBE0": 5.61, "HISS": 5.66, "HSE06, relaxed": 4.66}, "0": {"r²SCAN": 3.65, "HSE06": 3.37, "DD-PBE0": 3.45, "HISS": 3.79, "HSE06, relaxed": 3.36}}, "energy_of_filling_it_from_½N₂,_with_electrons_at_the_conduction_edge_eV": {"from charge 0 to −1": {"r²SCAN": 0.38, "HSE06": 0.39, "DD-PBE0": -0.12, "HISS": -0.17, "HSE06, relaxed": 0.36}, "from charge +2 to −1": {"r²SCAN": -0.4, "HSE06": -0.85, "DD-PBE0": -2.27, "HISS": -2.04, "HSE06, relaxed": -0.94}}, "note_on_the_runs": "A run of rough relaxations has up to four, with the time of all and the steps of the longest.", "run_times": ["rough r²SCAN relaxations of a search, in our DFT code, 31 runs (168 atoms): 84 to 1,989 s each on 4 vCPUs (AMD EPYC, Intel Xeon).", "relaxations with a learned potential, and not DFT, 2 runs (168 atoms): 7 s each on one shared H100.", "r²SCAN relaxation and single point, in our DFT code, 5 runs (168 atoms): 220 to 960 s each on 8 vCPUs (AMD EPYC, Intel Xeon).", "single points in HSE06, DD-PBE0, HISS, with the search for lower states, in our DFT code, 3 runs (168 atoms): 51 to 120 s each on one H100.", "HSE06 relaxation and single point, in our DFT code, 3 runs (168 atoms): 24 to 51 s each on one H100.", "r²SCAN force constants by finite differences, in our DFT code, 3 runs (168 atoms): 270 to 1,514 s each on 8 vCPUs (AMD EPYC, Intel Xeon).", "the molecule N₂ in each method, with its modes, in our DFT code (2 atoms): 175 s on 8 vCPUs (AMD EPYC).", "the molecule O₂ in each method, in our DFT code (2 atoms): 229 s on 8 vCPUs (AMD EPYC).", "rough r²SCAN relaxations of a search, in our DFT code (168 atoms): 42 s on 8 vCPUs (AMD EPYC).", "single points in HSE06, DD-PBE0, HISS, with the search for lower states, in our DFT code (168 atoms): 68 s on one H200.", "HSE06 relaxation and single point, in our DFT code (168 atoms): 33 s on one H200.", "single points in r²SCAN, HSE06, DD-PBE0, HISS, with the search for lower states, in our DFT code (168 atoms): 132 s on one H200.", "single points in HSE06, with the search for lower states, in our DFT code (168 atoms): 52 s on one H200."]}